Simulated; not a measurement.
{"formula": "Cu3(PO4)2", "space_group": "P2_1/c", "property": "refractive index and optical absorption", "method": {"name": "r²SCAN by independent particles, moved to HSE06's gap, without excitons, local fields, phonons or spin–orbit coupling", "program": "dft", "known_error": "We have no test on magnets, and in our tests on 54 other crystals with direct gaps over 1.2 eV, it missed the refractive index measured below the gap by 3% on average."}, "notes": ["The onsets share the error of HSE06's gap. In our tests on nine magnetic oxides of copper, HSE06's gap was always wider than the measured one, by 1.4 eV on average.", "Coordinates of k are in the reciprocal axes of the conventional cell.", "The remaining notes are on the crystal's structure and ground state.", "r²SCAN can choose the wrong magnetic order, or give one to a crystal that really has none."], "caution": "Some of these results are doubtful; see the notes after them.", "values": {"refractive_index_at_long_wavelengths": 1.87, "electronic_permittivity": 3.49, "refractive_index_at_589_nm": 1.92, "refractive_index_at_589_nm_by_polarisation": {"at 28° from c": 1.89, "along b": 1.92, "at 49° from a": 1.95}, "birefringence_at_long_wavelengths": 0.045, "birefringence_at_589_nm": 0.058, "abbe_number": 21, "onset_of_direct_absorption_at_1_per_μm_eV": 3.91, "onset_above_band_gap_eV": 0.05, "onset_of_direct_absorption_at_10_per_μm_eV": 4.02, "direct_absorption_at_589_nm_per_μm": 0, "efficiency_of_an_ideal_solar_cell_0.5_μm_thick_by_direct_absorption_percent": 0.1}, "structure": {"cell": {"a": 5.254, "b": 11.313, "c": 4.949, "beta": 111.72}, "sites": [["Cu", "2a", 0, 0, 0], ["Cu", "4e", 0.3684, 0.1576, 0.7389], ["P", "4e", 0.2432, 0.6165, 0.1121], ["O", "4e", 0.0148, 0.1847, 0.4233], ["O", "4e", 0.2381, 0.0005, 0.7821], ["O", "4e", 0.2791, 0.5836, 0.8246], ["O", "4e", 0.5033, 0.6838, 0.3103]], "relaxed_in": "r²SCAN", "starting_structure": "a guess, made by putting other elements into another crystal's structure, and relaxing or resizing it with learned potentials"}, "ground_state": {"method": "r²SCAN", "program": "dft", "energy_above_hull_meV_per_atom": 7, "magnetic_order": "antiferromagnetic", "kind_of_order_is_decided_in_this_method": false}, "notes_on_the_results": {"notes": ["Every transition is moved up by 2.62 eV, which makes the least direct gap 3.91 eV, as in HSE06. The band gap in HSE06 is 3.86 eV, and without phonons nothing is absorbed between the two.", "The transition across r²SCAN's least direct gap, at the zone-boundary point k = (0, 0.5, 0.5), is forbidden or nearly so: its Kane energy 2|p|²/m is under 0.01 eV. No transition at that point up to 3.0 eV higher has a mean Kane energy of 1 eV.", "The polarisations' onsets lie close together: their spread, from where one reaches 1 per μm to where all do, is 0.04 eV.", "Up to 11 eV, the mean ε₂, smoothed by 0.1 eV, has peaks of 2.9 at 4.7 eV and 1.1 at 8.4 eV.", "The shift exceeds the gap that it corrects, so the strength of the absorption near the edge is uncertain. Where that absorption is strong, the index is uncertain too, even at long wavelengths. In a magnet one shift for all transitions is crude, and those within an ion's own shell, which colour many such crystals, are missing.", "The remaining notes are on the crystal's structure and ground state.", "The crystal lies 7 meV per atom above another structure of this formula, one from the Materials Project in space group P-1.", "The magnetic order is undecided, since the lowest states are too close to rank with confidence.", "The gap depends on the order: in r²SCAN and on the same k-points, another state, with a net moment of 1.0 μB per formula unit, has a gap that is 0.14 eV narrower.", "Without a U, the gap in r²SCAN of a compound with moments on an open d shell can be several times too narrow."]}, "run_times": {"this_property": ["HSE06 single point with band energies (26 atoms, 24 k-points, bands at 6 k-points, spin-polarised): 77 s on 16 vCPUs (AMD EPYC).", "r²SCAN single point with independent-particle optics (26 atoms, 140 k-points, 70-point k-mesh for the optics, 181 bands, k·p interpolation between the k-points, spin-polarised): 69 s on 16 vCPUs (AMD EPYC).", "r²SCAN single point with independent-particle optics (26 atoms, 140 k-points, 1 k-point for the optics, 32 empty bands, spin-polarised): 68 s on 16 vCPUs (AMD EPYC).", "Together these used 57 vCPU-minutes."]}}